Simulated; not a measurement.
{"formula": "LiTl(BF4)2", "space_group": "R-3", "property": "refractive index and optical absorption", "method": {"name": "r²SCAN with spin–orbit coupling, by independent particles, with the shift that would give HSE06's gap without the coupling, and without excitons, local fields or phonons", "program": "dft", "known_error": "In our tests it missed 15 measured gaps of compounds of Tl, Pb or Bi by 0.4 eV on average, mostly too low, and eight refractive indices were 4% too high."}, "notes": ["Each transition is smeared by 0.1 eV, which limits how well an onset is placed.", "In our tests on five halides of Tl or Pb, HSE06's gap with the coupling was 0.4 to 1.0 eV narrower than the measured one.", "The remaining notes are on the crystal's structure and ground state.", "Without spin–orbit coupling, the gap in r²SCAN of a halide of Tl or Pb is typically about 10% too narrow.", "With spin–orbit coupling a gap in r²SCAN is usually too narrow, so it needn't be nearer the real one than the gap without."], "structure": {"cell": {"a": 4.869, "c": 22.312}, "sites": [["Li", "3a", 0, 0, 0], ["Tl", "3b", 0, 0, 0.5], ["B", "6c", 0, 0, 0.2612], ["F", "6c", 0, 0, 0.1975], ["F", "18f", 0.0417, 0.4178, 0.3861]], "relaxed_in": "r²SCAN", "starting_structure": "a calculated one from the Alexandria database"}, "values": {"refractive_index_at_long_wavelengths": 1.49, "electronic_permittivity": 2.22, "refractive_index_at_589_nm": 1.5, "birefringence_at_long_wavelengths": 0.005, "birefringence_at_589_nm": 0.005, "abbe_number": 54, "onset_of_direct_absorption_at_1_per_μm_eV": 7.02, "onset_above_band_gap_eV": 0.21, "onset_of_direct_absorption_at_10_per_μm_eV": 7.02, "direct_absorption_at_589_nm_per_μm": 0, "efficiency_of_an_ideal_solar_cell_0.5_μm_thick_by_direct_absorption_percent": 0.0}, "ground_state": {"method": "r²SCAN", "program": "dft", "energy_above_hull_meV_per_atom": 0, "magnetic_order": "none"}, "notes_on_the_results": {"notes": ["Every transition is moved up by 0.73 eV, which without the coupling would make the least direct gap 7.63 eV, as in HSE06. The coupling narrows r²SCAN's least direct gap by 0.61 eV, to 6.29 eV, which the shift makes 7.02 eV. It narrows r²SCAN's band gap by 0.37 eV, and the same change turns the 7.18 eV in HSE06 into 6.82 eV.", "Up to 14 eV, the mean ε₂, smoothed by 0.1 eV, has 5 peaks, of which the lowest in energy and the most prominent are 3.6 at 7.2 eV, 3.4 at 8.4 eV, 2.3 at 9.4 eV and 0.98 at 10.7 eV.", "Without the coupling, by the same functional and shift, absorption would reach 1 per μm at 7.63 eV, which is 0.45 eV above its band gap of 7.18 eV; the index at 589 nm would be 1.50; the Abbe number would be 58.7; a film's efficiency would be 0.0%."]}, "run_times": {"this_property": ["r²SCAN single point, 2 runs (12 atoms): 7 s (64 k-points) and 25 s (256 k-points) on 4 vCPUs (Intel Xeon).", "HSE06 single point with band energies (12 atoms, 32 k-points, bands at 1 k-point): 13 s on 16 vCPUs (Intel Xeon).", "r²SCAN+SOC single point with band energies (12 atoms, 64 k-points, with a search for the band edges over many further k-points): 7 s on 16 vCPUs (Intel Xeon).", "r²SCAN+SOC single point with independent-particle optics (12 atoms, 81 k-points, 5,184-point k-mesh for the optics, 156 bands): 8.3 min on 16 vCPUs (Intel Xeon).", "r²SCAN single point with independent-particle optics (12 atoms, 81 k-points, 5,184-point k-mesh for the optics, 78 bands): 51 s on 16 vCPUs (Intel Xeon).", "r²SCAN single point with independent-particle optics (12 atoms, 108 k-points, 78 bands, k·p interpolation between the k-points): 31 s on 4 vCPUs (Intel Xeon).", "Together these used 2.6 vCPU-hours."]}}